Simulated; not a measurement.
{"formula": "Y2CuTiS5", "space_group": "Cmc2_1", "property": "band gap and magnetic moments under pressure", "method": {"name": "r²SCAN, from cells of slightly less and more volume with the shape and atoms relaxed, at 0 K", "program": "dft", "known_error": "In our tests of r²SCAN on nine mostly stiff crystals without moments, the gap's dE/d ln V was on average 1.0 eV from the measured one and its dE/dP 7 meV per GPa, though a soft crystal's error per GPa can be many times that, and those tests say nothing of a magnet's slopes."}, "notes": ["The remaining notes are on the crystal's structure and ground state.", "r²SCAN can choose the wrong magnetic order, or give one to a crystal that really has none."], "caution": "The crystal's structure or ground state is in some doubt; see the notes after the results.", "structure": {"cell": {"a": 3.751, "b": 16.056, "c": 11.198}, "sites": [["Y", "4a", 0, 0.1131, 0], ["Y", "4a", 0, 0.1287, 0.3832], ["Cu", "4a", 0, 0.4352, 0.2418], ["Ti", "4a", 0, 0.1915, 0.6773], ["S", "4a", 0, 0.0488, 0.6343], ["S", "4a", 0, 0.2879, 0.0249], ["S", "4a", 0, 0.3064, 0.3327], ["S", "4a", 0, 0.3513, 0.6861], ["S", "4a", 0, 0.4967, 0.9155]], "relaxed_in": "r²SCAN", "starting_structure": "a calculated one from the Alexandria database"}, "values": {"gap_slope_with_pressure_meV_per_GPa": -13.3, "gap_slope_with_log_volume_eV": 1.2, "least_direct_gap_slope_with_log_volume_eV": 1.04, "log_moment_slope_with_log_volume": 0.75, "hydrostatic_bulk_modulus_GPa": 90.1}, "ground_state": {"method": "r²SCAN", "program": "dft", "energy_above_hull_meV_per_atom": 67, "band_gap_eV": 0.72, "magnetic_order": "antiferromagnetic"}, "notes_on_the_results": {"notes": ["With 2% less and more volume (steps of 0.02 in ln V), and the shape and atoms relaxed, in the same magnetic order, the pressure changes by +1.88 and −1.72 GPa, which is a bulk modulus of 90.1 GPa. Each 1% of volume changes a by 0.28%, b by 0.36% and c by 0.36%.", "The r²SCAN gap changes by −24 meV when squeezed and by +24 meV when stretched, so dE/d ln V is 1.20 eV and dE/dP is −13.3 meV per GPa.", "The least direct gap changes by −21 meV when squeezed and by +21 meV when stretched, so its dE/d ln V is 1.04 eV and its dE/dP is −11.6 meV per GPa.", "The integral of the spin density's size, which is 0.12 μB per atom, changes by −1.56% when squeezed and by +1.45% when stretched, so d ln m/d ln V is 0.75.", "The remaining notes are on the crystal's structure and ground state.", "Without a U, the gap in r²SCAN of a compound with moments on an open d shell can be several times too narrow."]}, "run_times": {"this_property": ["r²SCAN relaxation in a fixed cell, 7 runs (36 atoms, 60 k-points, spin-polarised): from 47 s (3 steps) to 1.9 min (5 steps) on 16 vCPUs (AMD EPYC), summing to 11 min.", "r²SCAN single point with band energies, 3 runs (36 atoms, 60 k-points, bands at 41 k-points, spin-polarised): 74 to 88 s each on 16 vCPUs (AMD EPYC), summing to 4.2 min.", "Together these used 4.0 vCPU-hours."]}}